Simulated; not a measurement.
{"formula": "Y4Fe3B6", "space_group": "C2/m", "property": "shifts of the vibrations at Γ with pressure", "method": {"name": "harmonic modes at Γ, from force constants by displacements in r²SCAN, in cells with 2% less and more volume, with the shape and atoms relaxed, in the same magnetic order", "program": "The DFT code, with our own scripts for the modes and their slopes", "known_error": "In our only test on a metal, Sb, the slope was nearly twice the measured one, while in 14 insulators without moments, half of 62 measured slopes, all under 10 cm⁻¹ per GPa, were met within 0.4."}, "notes": ["A Grüneisen parameter is −d ln ν/d ln V, and a slope is that times the frequency over the bulk modulus, both at zero pressure and 0 K.", "In our tests, two codes' Grüneisen parameters differed by up to 0.15 for lines above 170 cm⁻¹, and mostly by up to 0.4 for those from 90 to 150, and none under 90 was compared. For a line near 90 cm⁻¹ that pressure softens fast, they were −5.9 and −4.4.", "In our tests on 20 non-magnetic metals in r²SCAN, 1.5 times the k-points along each axis changed the highest line's Grüneisen parameter by 3% or less in 18, and by 10 and 14% in the other two.", "The cell's angles change too, so the axes' changes needn't add up to the volume's.", "The k-points can move a metal's low modes far: in our tests a denser mesh raised one by half in one metal, and made a large imaginary one real in another.", "The remaining notes are on the crystal's structure and ground state.", "r²SCAN puts the magnetic metals Cr, Fe and Co too low in energy beside many of their compounds, so one that has been made can seem unstable, most of all where that element is among its competing phases.", "r²SCAN can give a metal moments that are too large, or that the real one lacks, and can choose the wrong order."], "caution": "Some of these results are doubtful; see the notes after them.", "values": {"highest_mode_slope_cm-1_per_GPa": 9.5, "highest_mode_gruneisen_parameter": 1.12, "least_gruneisen_parameter_of_modes_from_50_cm-1": 0.0, "modes": [{"frequency_cm-1": 79, "symmetry": "Bu", "allowed_in": "infrared", "gruneisen_parameter": 2.0, "slope_cm-1_per_GPa": 1.6, "kinetic_energy_and_motion": "Fe 89%"}, {"frequency_cm-1": 89, "symmetry": "Au", "allowed_in": "infrared", "gruneisen_parameter": 0.0, "slope_cm-1_per_GPa": 0.0, "kinetic_energy_and_motion": "Fe 89%"}, {"frequency_cm-1": 126, "symmetry": "Bg", "allowed_in": "Raman", "gruneisen_parameter": 0.8, "slope_cm-1_per_GPa": 1.1, "kinetic_energy_and_motion": "Y 100%"}, {"frequency_cm-1": 137, "symmetry": "Ag", "allowed_in": "Raman", "gruneisen_parameter": 1.1, "slope_cm-1_per_GPa": 1.5, "kinetic_energy_and_motion": "Y 99%"}, {"frequency_cm-1": 158, "symmetry": "Ag", "allowed_in": "Raman", "gruneisen_parameter": 1.3, "slope_cm-1_per_GPa": 2.0, "kinetic_energy_and_motion": "Y 99%"}, {"frequency_cm-1": 174, "symmetry": "Bu", "allowed_in": "infrared", "gruneisen_parameter": 1.51, "slope_cm-1_per_GPa": 2.6, "kinetic_energy_and_motion": "Fe 58%, Y 41%"}, {"frequency_cm-1": 182, "symmetry": "Bu", "allowed_in": "infrared", "gruneisen_parameter": 1.23, "slope_cm-1_per_GPa": 2.2, "kinetic_energy_and_motion": "Y 71%, Fe 27%"}, {"frequency_cm-1": 183, "symmetry": "Au", "allowed_in": "infrared", "gruneisen_parameter": 0.64, "slope_cm-1_per_GPa": 1.2, "kinetic_energy_and_motion": "Y 58%, Fe 35%"}, {"frequency_cm-1": 185, "symmetry": "Bg", "allowed_in": "Raman", "gruneisen_parameter": 0.62, "slope_cm-1_per_GPa": 1.1, "kinetic_energy_and_motion": "Y 99%"}, {"frequency_cm-1": 191, "symmetry": "Bu", "allowed_in": "infrared", "gruneisen_parameter": 0.93, "slope_cm-1_per_GPa": 1.8, "kinetic_energy_and_motion": "Fe 54%, Y 40%"}, {"frequency_cm-1": 192, "symmetry": "Ag", "allowed_in": "Raman", "gruneisen_parameter": 0.81, "slope_cm-1_per_GPa": 1.6, "kinetic_energy_and_motion": "Y 98%"}, {"frequency_cm-1": 194, "symmetry": "Au", "allowed_in": "infrared", "gruneisen_parameter": 0.95, "slope_cm-1_per_GPa": 1.9, "kinetic_energy_and_motion": "Y 69%, Fe 27%"}, {"frequency_cm-1": 197, "symmetry": "Bu", "allowed_in": "infrared", "gruneisen_parameter": 1.0, "slope_cm-1_per_GPa": 2.0, "kinetic_energy_and_motion": "Y 99%"}, {"frequency_cm-1": 197, "symmetry": "Ag", "allowed_in": "Raman", "gruneisen_parameter": 1.16, "slope_cm-1_per_GPa": 2.3, "kinetic_energy_and_motion": "Y 98%"}, {"frequency_cm-1": 229, "symmetry": "Ag", "allowed_in": "Raman", "gruneisen_parameter": 0.99, "slope_cm-1_per_GPa": 2.3, "kinetic_energy_and_motion": "Fe 97%"}, {"frequency_cm-1": 237, "symmetry": "Bg", "allowed_in": "Raman", "gruneisen_parameter": 1.14, "slope_cm-1_per_GPa": 2.7, "kinetic_energy_and_motion": "Fe 99%"}, {"frequency_cm-1": 245, "symmetry": "Ag", "allowed_in": "Raman", "gruneisen_parameter": 1.6, "slope_cm-1_per_GPa": 3.9, "kinetic_energy_and_motion": "Fe 99%"}, {"frequency_cm-1": 249, "symmetry": "Bu", "allowed_in": "infrared", "gruneisen_parameter": 1.87, "slope_cm-1_per_GPa": 4.7, "kinetic_energy_and_motion": "Fe 90%"}, {"frequency_cm-1": 407, "symmetry": "Bu", "allowed_in": "infrared", "gruneisen_parameter": 1.05, "slope_cm-1_per_GPa": 4.3, "kinetic_energy_and_motion": "B 81%, Fe 17%"}, {"frequency_cm-1": 433, "symmetry": "Au", "allowed_in": "infrared", "gruneisen_parameter": 0.95, "slope_cm-1_per_GPa": 4.2, "kinetic_energy_and_motion": "B 79%, Fe 19%"}, {"frequency_cm-1": 459, "symmetry": "Bu", "allowed_in": "infrared", "gruneisen_parameter": 1.04, "slope_cm-1_per_GPa": 4.8, "kinetic_energy_and_motion": "B 87%"}, {"frequency_cm-1": 501, "symmetry": "Bg", "allowed_in": "Raman", "gruneisen_parameter": 0.67, "slope_cm-1_per_GPa": 3.4, "kinetic_energy_and_motion": "B 98%"}, {"frequency_cm-1": 501, "symmetry": "Ag", "allowed_in": "Raman", "gruneisen_parameter": 0.67, "slope_cm-1_per_GPa": 3.4, "kinetic_energy_and_motion": "B 99%"}, {"frequency_cm-1": 538, "symmetry": "Au", "allowed_in": "infrared", "gruneisen_parameter": 0.6, "slope_cm-1_per_GPa": 3.2, "kinetic_energy_and_motion": "B 99%"}, {"frequency_cm-1": 540, "symmetry": "Bu", "allowed_in": "infrared", "gruneisen_parameter": 0.6, "slope_cm-1_per_GPa": 3.3, "kinetic_energy_and_motion": "B 99%"}, {"frequency_cm-1": 540, "symmetry": "Bg", "allowed_in": "Raman", "gruneisen_parameter": 0.66, "slope_cm-1_per_GPa": 3.6, "kinetic_energy_and_motion": "B 100%"}, {"frequency_cm-1": 616, "symmetry": "Bg", "allowed_in": "Raman", "gruneisen_parameter": 0.36, "slope_cm-1_per_GPa": 2.2, "kinetic_energy_and_motion": "B 100%"}, {"frequency_cm-1": 622, "symmetry": "Au", "allowed_in": "infrared", "gruneisen_parameter": 0.27, "slope_cm-1_per_GPa": 1.7, "kinetic_energy_and_motion": "B 100%"}, {"frequency_cm-1": 670, "symmetry": "Au", "allowed_in": "infrared", "gruneisen_parameter": 1.14, "slope_cm-1_per_GPa": 7.7, "kinetic_energy_and_motion": "B 99%; stretches B–B"}, {"frequency_cm-1": 688, "symmetry": "Bu", "allowed_in": "infrared", "gruneisen_parameter": 1.06, "slope_cm-1_per_GPa": 7.3, "kinetic_energy_and_motion": "B 99%; stretches B–B"}, {"frequency_cm-1": 698, "symmetry": "Bg", "allowed_in": "Raman", "gruneisen_parameter": 0.9, "slope_cm-1_per_GPa": 6.3, "kinetic_energy_and_motion": "B 99%; stretches B–B"}, {"frequency_cm-1": 700, "symmetry": "Ag", "allowed_in": "Raman", "gruneisen_parameter": 1.04, "slope_cm-1_per_GPa": 7.3, "kinetic_energy_and_motion": "B 99%; stretches B–B"}, {"frequency_cm-1": 782, "symmetry": "Bu", "allowed_in": "infrared", "gruneisen_parameter": 1.36, "slope_cm-1_per_GPa": 10.7, "kinetic_energy_and_motion": "B 99%; stretches B–B"}, {"frequency_cm-1": 790, "symmetry": "Ag", "allowed_in": "Raman", "gruneisen_parameter": 1.33, "slope_cm-1_per_GPa": 10.6, "kinetic_energy_and_motion": "B 99%; stretches B–B"}, {"frequency_cm-1": 807, "symmetry": "Bg", "allowed_in": "Raman", "gruneisen_parameter": 1.09, "slope_cm-1_per_GPa": 8.9, "kinetic_energy_and_motion": "B 100%; stretches B–B"}, {"frequency_cm-1": 842, "symmetry": "Ag", "allowed_in": "Raman", "gruneisen_parameter": 1.12, "slope_cm-1_per_GPa": 9.5, "kinetic_energy_and_motion": "B 100%; stretches B–B"}], "bulk_modulus_GPa": 100, "percent_change_of_axes_for_1_percent_of_volume": {"a": 0.23, "b": 0.28, "c": 0.53}}, "structure": {"cell": {"a": 9.312, "b": 5.346, "c": 7.526, "beta": 105.2}, "sites": [["Y", "4i", 0.2244, 0, 0.769], ["Y", "4i", 0.4444, 0, 0.2318], ["Fe", "2a", 0, 0, 0], ["Fe", "4i", 0.1279, 0, 0.3315], ["B", "4h", 0, 0.1679, 0.5], ["B", "8j", 0.1669, 0.334, 0.5013]], "relaxed_in": "r²SCAN", "starting_structure": "a calculated one from the Materials Project"}, "ground_state": {"method": "r²SCAN", "program": "dft", "energy_above_hull_meV_per_atom": 75, "magnetic_order": "antiferromagnetic"}, "notes_on_the_results": {"notes": ["If it's really a metal, free electrons largely hide the infrared lines.", "In its harmonic spectrum, by frozen waves, a mode at Γ or on the zone's boundary is too soft, beside the calculation's noise, to be sure of its frequency or that it's real.", "The remaining notes are on the crystal's structure and ground state.", "The crystal's relaxation began in space group R-3m with 13 atoms in the primitive cell, and didn't keep that symmetry.", "Against the structure on which the magnetic orders were first compared, the lowest one's relaxation strains the crystal by up to 8.2% and shifts atoms by up to 0.31 Å."]}, "run_times": {"this_property": ["r²SCAN relaxation in a fixed cell, 9 runs (26 atoms, 288 k-points, spin-polarised): from 37 s (2 steps) to 1.8 min (4 steps) on 16 vCPUs (AMD EPYC), summing to 10 min.", "r²SCAN finite-difference Γ-point phonons with their ground state, 3 runs (26 atoms, 288 k-points, spin-polarised): 83 min to 2.3 h each on 16 vCPUs (AMD EPYC), summing to 5.6 h.", "Together these used 93 vCPU-hours."]}}